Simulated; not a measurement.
{"material": "amorphous Fe₆₇Hf₁₃B₁₀Co₁₀", "nominal_atomic_percent": {"B": 10.0, "Co": 10.0, "Fe": 67.0, "Hf": 13.0}, "how_its_cells_were_made": "The learned potential PET-OMat-S 1.0 cooled 4 melts of about 100 atoms (starting temperature 3500 to 4300 K) at 96 to 120 K/ps, with its pressure corrected to DFT's, to 45% of their starting temperature, and then to 300 K in a few ps. VASP, in r²SCAN at one k-point, with collinear spin from a ferromagnetic start, then relaxed each glass's atoms and volume at 0 K. So fast a quench leaves more disorder than a real glass has, and the composition may really crystallise or unmix.", "cell": "Number 3 of 4. One cell's values scatter about the glass's.", "atoms_in_the_cell": {"B": 10, "Co": 10, "Fe": 67, "Hf": 13}, "structure": {"method": "A learned potential's quench, relaxed in r²SCAN by VASP.", "cubic_cell_side_angstrom": 10.726, "positions_angstrom": {"B": [[9.95, 1.74, 1.08], [6.91, 1.64, 2.53], [10.22, 9.36, 9.33], [6.33, 5.78, 9.8], [0.91, 0.49, 6.7], [4.08, 4.63, 3.08], [4.06, 9.8, 2.81], [2.21, 1.51, 10.12], [4.54, 9.43, 6.5], [6.07, 1.63, 6.48]], "Co": [[2.88, 2.71, 3.32], [0.99, 2.5, 0.63], [5.6, 2.5, 0.64], [5.47, 7.91, 5.81], [3.27, 6.49, 2.46], [1.18, 9.47, 8.16], [5.91, 10.68, 2.23], [4.91, 10.29, 4.64], [9.37, 3.85, 1.46], [8.52, 3.54, 7.94]], "Fe": [[4.2, 3.34, 7.44], [7.91, 9.36, 9.05], [1.8, 3.34, 9.02], [6.72, 1.06, 4.53], [7.92, 1.77, 0.79], [9.37, 8.12, 7.5], [5.02, 8.79, 8.46], [4.65, 6.26, 7.77], [0.68, 0.31, 1.74], [2.55, 5.32, 6.6], [0.77, 9.17, 5.91], [2.25, 4.82, 4.0], [8.76, 7.95, 3.07], [6.57, 4.74, 7.93], [1.69, 7.07, 4.79], [6.8, 3.42, 5.72], [0.72, 6.87, 7.16], [6.3, 2.31, 8.42], [5.97, 5.27, 3.45], [1.44, 9.54, 0.02], [9.02, 7.88, 10.25], [8.65, 5.81, 9.09], [6.99, 7.25, 7.87], [4.05, 6.38, 4.77], [2.0, 7.0, 0.55], [8.34, 1.13, 8.94], [9.74, 2.8, 9.91], [9.12, 9.61, 5.21], [0.45, 7.47, 9.44], [7.18, 3.67, 2.17], [2.37, 1.33, 7.98], [5.15, 2.73, 3.08], [4.3, 1.72, 5.35], [0.32, 5.13, 5.29], [9.3, 10.59, 0.01], [4.1, 2.06, 9.63], [0.12, 4.56, 7.76], [6.37, 7.79, 10.28], [3.29, 10.43, 9.46], [7.0, 9.38, 3.99], [0.44, 0.71, 9.42], [2.44, 5.65, 9.02], [4.35, 4.09, 5.15], [3.0, 7.87, 6.77], [2.84, 10.38, 6.5], [7.74, 7.57, 5.39], [4.75, 4.35, 9.6], [3.29, 8.68, 4.48], [6.27, 5.72, 5.79], [2.26, 8.85, 2.22], [5.47, 5.06, 1.15], [9.6, 3.36, 5.75], [4.71, 0.59, 7.58], [4.13, 8.99, 0.6], [8.77, 5.64, 6.64], [10.37, 8.56, 1.3], [10.26, 1.02, 5.14], [7.35, 3.86, 10.2], [2.83, 8.03, 9.16], [8.46, 2.44, 3.8], [10.49, 2.09, 7.63], [0.26, 9.08, 3.56], [4.3, 6.65, 10.54], [10.04, 7.3, 5.08], [8.23, 1.57, 6.44], [9.75, 10.5, 7.47], [7.51, 9.17, 1.21]], "Hf": [[8.98, 0.09, 2.76], [0.29, 2.97, 3.15], [6.95, 9.99, 6.78], [2.06, 0.3, 4.1], [0.42, 6.29, 2.61], [7.98, 6.11, 1.12], [2.94, 4.11, 0.93], [0.15, 5.07, 10.51], [5.51, 7.77, 2.63], [8.57, 5.16, 4.0], [1.74, 2.83, 5.94], [6.01, 0.07, 10.16], [3.41, 0.88, 1.37]]}}, "density": {"method": "The volume that VASP's r²SCAN gave after the learned potential's quench.", "known_error": "Against 31 measured amorphous metals it was 3% high on average, and its root-mean-square error in a change was 9%.", "g_per_cm3": 9.1}}